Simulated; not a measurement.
{"formula": "UHCl6", "space_group": "P-1", "property": "refractive index and optical absorption", "method": {"name": "r²SCAN+rVV10 by independent particles, moved to HSE06's gap, without excitons, local fields, phonons or spin–orbit coupling", "program": "dft", "known_error": "We have no test on magnets, and in our tests on 54 other crystals with direct gaps over 1.2 eV, it missed the refractive index measured below the gap by 3% on average."}, "notes": ["Spin–orbit coupling, which is left out, splits a partly filled f shell, and may change the gap and this spectrum markedly.", "The onsets share the error of HSE06's gap. We have no test on such magnets, and in our tests on four magnetic dioxides of actinides HSE06 missed the measured gap by 0.3 eV on average.", "Coordinates of k are in the reciprocal axes of the conventional cell.", "The remaining notes are on the crystal's structure and ground state.", "A partly filled 5f shell has several states in r²SCAN, and a calculation can end in one that is up to 0.1 eV per atom above the lowest, with another gap and another ranking of the magnetic orders. In our tests against measurement, r²SCAN bound uranium's fluorides and chlorides too strongly, by 0.06 to 0.24 eV per atom, and most at its highest valences.", "The ground state's moments on uranium are the spins alone, without the orbital moments that spin–orbit coupling brings. The real moments on uranium, and their order, may be quite different, or they may vanish.", "r²SCAN puts the filled 5f levels of uranium too high and the empty ones too low, so the real gap may be much wider than r²SCAN's, as it was by 1.5 to 2 eV in our tests of three dioxides.", "With spin–orbit coupling a gap in r²SCAN+rVV10 is usually too narrow, so it needn't be nearer the real one than the gap without.", "r²SCAN+rVV10 can choose the wrong magnetic order, or give one to a crystal that really has none."], "caution": "The crystal's structure or ground state is in some doubt; see the notes after the results.", "values": {"refractive_index_at_long_wavelengths": 1.83, "electronic_permittivity": 3.34, "refractive_index_at_589_nm": 1.87, "refractive_index_at_589_nm_by_polarisation": {"at 27° from c": 1.75, "at 26° from a": 1.88, "at 52° from b": 1.97}, "birefringence_at_long_wavelengths": 0.197, "birefringence_at_589_nm": 0.213, "abbe_number": 29, "onset_of_direct_absorption_at_1_per_μm_eV": 4.7, "onset_above_band_gap_eV": 1.14, "onset_of_direct_absorption_at_10_per_μm_eV": 4.95, "direct_absorption_at_589_nm_per_μm": 0, "efficiency_of_an_ideal_solar_cell_0.5_μm_thick_by_direct_absorption_percent": 0.1}, "structure": {"cell": {"a": 6.367, "b": 6.884, "c": 6.48, "alpha": 61.1, "beta": 59.66, "gamma": 63.94}, "sites": [["U", "1a", 0, 0, 0], ["H", "1c", 0, 0.5, 0], ["Cl", "2i", 0.0749, 0.7203, 0.7779], ["Cl", "2i", 0.2486, 0.2408, 0.5903], ["Cl", "2i", 0.3867, 0.7563, 0.0931]], "relaxed_in": "r²SCAN+rVV10", "starting_structure": "a calculated one from the Alexandria database"}, "ground_state": {"method": "r²SCAN+rVV10", "program": "dft", "energy_above_hull_meV_per_atom": 14, "magnetic_order": "ferromagnetic", "kind_of_order_is_decided_in_this_method": false}, "notes_on_the_results": {"notes": ["Every transition is moved up by 2.10 eV, which makes the least direct gap 3.60 eV, as in HSE06. The band gap in HSE06 is 3.56 eV, and without phonons nothing is absorbed between the two.", "The transition across r²SCAN+rVV10's least direct gap, at the zone-boundary point k = (0, 0.5, 0.5), is forbidden or nearly so: its Kane energy 2|p|²/m is under 0.01 eV. No transition at that point up to 3.0 eV higher has a mean Kane energy of 1 eV.", "Direct absorption that is under 1 per μm, but can still matter in a thick piece, begins at the least direct gap of 3.60 eV.", "Some polarisation reaches 1 per μm at 4.68 eV, and at 4.85 eV all of them do, a spread of 0.18 eV. The first polarisation lies at 54° from b and the last at 31° from c, 80° apart.", "Up to 11 eV, the mean ε₂, smoothed by 0.1 eV, has peaks of 3.0 at 5.2 eV, 2.9 at 5.8 eV, 3.2 at 7.4 eV and 3.5 at 9.0 eV.", "The shift exceeds the gap that it corrects, so the strength of the absorption near the edge is uncertain. Where that absorption is strong, the index is uncertain too, even at long wavelengths. In a magnet one shift for all transitions is crude, and those within an ion's own shell, which colour many such crystals, are missing. Local fields would lower the index and the absorption most for light polarised perpendicular to its chains. With uranium, spin–orbit coupling could lower the edge by anything from almost nothing to about 1.2 eV, and no value from this spectrum is corrected for that. If p, d or f levels of uranium form a band edge, spin–orbit coupling mixes them, which can brighten a weak or forbidden transition, though not one that parity forbids, and can shrink the spread between polarisations. r²SCAN+rVV10 misplaces the f levels of uranium, so the transitions from or to them are unreliable.", "The remaining notes are on the crystal's structure and ground state.", "The magnetic order is undecided, since the lowest states are too close to rank with confidence."]}, "run_times": {"this_property": ["HSE06 single point with band energies, 2 runs (8 atoms, 48 k-points, bands at 6 k-points, spin-polarised): 3.4 to 3.9 min each on 16 vCPUs (Intel Xeon).", "PBEsol+U single point, 2 runs (8 atoms, 12 k-points, spin-polarised): 8 to 9 s each on 4 vCPUs (Intel Xeon).", "PBEsol+U search for the lowest filling of the orbitals (8 atoms, 12 k-points, spin-polarised, light settings): 49 s on 4 vCPUs (Intel Xeon).", "r²SCAN+rVV10 single point with independent-particle optics, 2 runs (8 atoms, 216 k-points, spin-polarised): 58 s (1 k-point for the optics, 27 empty bands) and 4.2 min (50 empty bands, k·p interpolation between the k-points) on 16 vCPUs (Intel Xeon).", "Together these used 3.4 vCPU-hours."]}}